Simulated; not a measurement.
{"formula": "Sr2Sb2O7", "space_group": "Imma", "property": "elastic stiffness", "method": {"name": "r²SCAN, from the stresses under strains of about 1% with the atoms relaxed, at 0 K", "program": "dft", "known_error": "In our tests of r²SCAN on semiconductors and insulators without moments, the bulk modulus was typically 6% from the measured one (167 crystals), and the shear modulus 4%, mostly too high (57)."}, "notes": ["The constants are the independent ones, in Voigt's notation, with x along a and y in the plane of a and b.", "The first three moduli are a polycrystal's, as Hill's means of Reuss's and Voigt's bounds, and they give the sound speeds and the Debye temperature. The hydrostatic bulk modulus is a single crystal's, in the limit of zero pressure. The minimum conductivity is Cahill's estimate of what vibrations alone would carry in the same solid fully disordered, at high temperature, and isn't the crystal's.", "An elastically stable crystal can still have unstable vibrations.", "The values leave out spin–orbit coupling.", "The remaining notes are on the crystal's structure and ground state.", "The gap in r²SCAN is typically 20 to 30% too narrow, by our tests."], "structure": {"cell": {"a": 7.483, "b": 10.4, "c": 7.713}, "sites": [["Sr", "4a", 0, 0, 0], ["Sr", "4c", 0.25, 0.25, 0.25], ["Sb", "4b", 0, 0, 0.5], ["Sb", "4d", 0.25, 0.25, 0.75], ["O", "4e", 0, 0.25, 0.8467], ["O", "8h", 0, 0.0913, 0.2819], ["O", "16j", 0.203, 0.1188, 0.5695]], "relaxed_in": "r²SCAN", "starting_structure": "a calculated one from the Materials Project"}, "values": {"bulk_modulus_GPa": 149, "shear_modulus_GPa": 88.9, "young_modulus_GPa": 222, "poisson_ratio": 0.25, "elastically_stable": true, "elastic_constants_GPa": {"C11": 288, "C12": 107, "C13": 71.1, "C22": 246, "C23": 95.3, "C33": 261, "C44": 95.7, "C55": 73.3, "C66": 108}, "density_g_per_cm3": 5.87, "hydrostatic_bulk_modulus_GPa": 149, "bulk_modulus_bounds_GPa": [149, 149], "shear_modulus_bounds_GPa": [87.6, 90.2], "universal_anisotropy_index": 0.15, "bulk_over_shear_modulus": 1.68, "young_moduli_along_x_y_z_GPa": [238, 187, 221], "linear_compressibilities_along_x_y_z_per_TPa": [2.03, 2.22, 2.47], "longitudinal_sound_speed_km_per_s": 6.75, "transverse_sound_speed_km_per_s": 3.89, "mean_sound_speed_km_per_s": 4.32, "debye_temperature_K": 538, "minimum_lattice_thermal_conductivity_W_per_m_K": 1.4}, "ground_state": {"method": "r²SCAN", "program": "dft", "energy_above_hull_meV_per_atom": 0, "magnetic_order": "none"}, "run_times": {"this_property": ["r²SCAN relaxation in a fixed cell for the elastic constants, 7 runs (22 atoms, 4×4×4 k-mesh): from 10 s (2 steps) to 14 s (4 steps) on 16 vCPUs, summing to 88 s."]}}